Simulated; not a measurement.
{"formula": "Ba2MnNbO6", "space_group": "I4/mmm", "property": "orbital make-up of the electronic states", "method": {"name": "r²SCAN+U (U = 1.7 eV on Mn), with Löwdin's projections of the states", "program": "our DFT code", "known_error": "In our tests on eleven compounds of Cr to Ni, VASP's U, which acts on other orbitals than our DFT code's, gave the d states 1 to 9 points more of the valence edge, in one made the lowest empty state another band's, and moved the d states' centre up by up to 0.4 eV and the anion's p down by up to 0.6 in the five where those were compared, while another choice of orbitals often changes a share by 10 to 60% of itself."}, "notes": ["Our DFT code projects the states on free atoms' orbitals, made orthogonal by Löwdin's method, and our own script averages over energy, so counts and shares are approximate.", "A shell's centre is the mean energy of the middle 80% of its filled states, over all its element's atoms, and its marks are the means around their 10% and 90% points. Its count includes its share of the bonds, so a formally empty shell has one too.", "What a shell has below the lowest energy that is counted, as in the 2s bands of N, O and F, is left out, so its count can be short.", "Energies are from the valence-band top, and states are counted down to −12 eV, or −17 for Ba 5p. A shell may have gaps between its marks, so its centre is a mean and needn't be a level. Weight in a distant band can pull a mark far out, and the centre too.", "The U lowers the filled states of the shell that it acts on and raises the empty ones, so these figures depend on its size.", "The shares of the highest filled and the lowest empty state are means over any states that are degenerate with them. Those within 0.3 eV can differ, since a flatter band nearby can outweigh that state.", "The rest of the states lies in shells that aren't named, such as most elements' outer s, or in no orbital, as between the atoms. Most metals' empty p shells aren't projected on, so their neighbours' counts and shares take in part of that weight.", "The empty d shell of Ba is projected on for the shares, and not for the counts.", "The d shell of Ba is wide enough to take in part of the neighbours' states, so its weight in the filled states can be too high.", "These states are calculated without spin–orbit coupling, which would split Ba 5p.", "The remaining notes are on the crystal's structure and ground state.", "In our tests on oxides, the gap in r²SCAN with a U missed measured ones by 0.5 eV on average, and was about as often too wide as too narrow.", "r²SCAN+U can choose the wrong magnetic order, or give one to a crystal that really has none.", "With a U, an order of the d orbitals can distort a crystal far more than it really does."], "caution": "The crystal's structure or ground state is in some doubt; see the notes after the results.", "values": {"filled_shells": {"Ba 5p": {"electrons_per_atom": 5.9, "centre_eV": -11.12, "lower_mark_eV": -11.5, "upper_mark_eV": -9.6}, "Mn 3d": {"electrons_per_atom": 4.9, "centre_eV": -3.87, "lower_mark_eV": -5.5, "upper_mark_eV": -1.2}, "Nb 4d": {"electrons_per_atom": 2.6, "centre_eV": -4.27, "lower_mark_eV": -6.3, "upper_mark_eV": -2.9}, "O 2p": {"electrons_per_atom": 5.1, "centre_eV": -2.85, "lower_mark_eV": -5.2, "upper_mark_eV": -1.3}}, "shares_within_0.3_eV_of_the_valence_band_top_percent": {"O 2p": 62, "Mn 3d": 32, "Nb 4d": 1, "the rest": 4}, "shares_within_0.3_eV_of_the_conduction_band_bottom_percent": {"Mn 3d": 58, "O 2p": 22, "Nb 4d": 9, "the rest": 11}, "shares_of_the_highest_filled_state_percent": {"O 2p": 65, "Mn 3d": 31, "the rest": 4}, "shares_of_the_lowest_empty_state_percent": {"Mn 3d": 61, "O 2p": 16, "Nb 4d": 11, "Ba 5d": 1, "the rest": 11}}, "structure": {"cell": {"a": 5.599, "c": 8.59}, "sites": [["Ba", "4d", 0, 0.5, 0.25], ["Mn", "2a", 0, 0, 0], ["Nb", "2b", 0, 0, 0.5], ["O", "4e", 0, 0, 0.2709], ["O", "8h", 0.2457, 0.2457, 0]], "relaxed_in": "r²SCAN+U (U = 1.7 eV on Mn)", "starting_structure": "a calculated one from the Materials Project"}, "ground_state": {"method": "r²SCAN+U", "program": "our DFT code", "energy_above_hull_meV_per_atom": 1, "magnetic_order": "antiferromagnetic"}, "notes_on_the_results": {"notes": ["The highest energy at which Ba 5p holds most of the states is −10.78 eV, and the next band begins 4.45 eV above that.", "The remaining notes are on the crystal's structure and ground state.", "The crystal's relaxation began in space group Fm-3m with 10 atoms in the primitive cell, and didn't keep that symmetry.", "The electrons with a U may settle in several states, and this is the lowest that a search found in this cell."]}, "run_times": {"this_property": ["Our DFT code, r²SCAN+U single point with density of states, 2 runs (20 atoms, 100 k-points, 700-point k-mesh for the density of states, spin-polarised): 4.1 to 4.6 min each on 16 vCPUs (Intel Xeon).", "Of these, the runs added for the analysis of the shells (methods run: r²SCAN+U) used 74 vCPU-minutes.", "Of these, the runs added for the analysis of the band edges (methods run: r²SCAN+U) used 65 vCPU-minutes.", "A calculation may also rest on runs that weren't added for it."]}}